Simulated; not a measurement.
{"formula": "Ti3P", "space_group": "P4_2/n", "property": "surface energy and work function", "of": {"face": "(0 0 1)", "termination": "Ti, with Ti at 0.12 Å and TiP at 1.02 Å beneath it as cut"}, "method": {"name": "r²SCAN on a slab", "program": "dft", "known_error": "In our r²SCAN tests on four faces of Fe and Ni, work functions were 0.25 to 1.0 eV too low, and Fe's mean surface energy matched measurement; other magnets' are untested."}, "notes": ["The slab was started in the crystal's magnetic order, and no other was tried at the face.", "The surface stress is rough: in our test on one face of a metal, it went from 0.8 to 1.9 N/m with the mesh and the thickness.", "The moments are sizes, for each element's outermost atoms, however deep those lie. Each is within a sphere whose radius is about 0.4 of its atom's shortest bond, so a change in that bond at the face changes the value by that alone.", "The cut parts a slightly buckled plane of atoms, and a face that ends in the whole plane can have very different values.", "The cut breaks 44.6 Ti–Ti (2.77 to 3.45 Å) and 16.2 Ti–P (2.52 to 2.60 Å) bonds per nm², for the two new faces together.", "The slab is bare and stoichiometric. A learned potential (PET-OMat) chose its cut and starting positions, from which r²SCAN relaxed it. A reconstruction may have been missed, and no other thickness was tried."], "caution": "The crystal's structure or ground state is in some doubt; see the notes after the results.", "values": {"surface_energy_J_per_m2": 2.27, "work_function_eV": 3.17, "tensile_surface_stress_averaged_over_directions_N_per_m": 1.1, "outer_atoms_move_out_from_slab_middle_A": {"Ti": -0.07}, "moment_within_spheres_of_topmost_atoms_μB": {"Ti": 0.98}, "their_moment_within_spheres_in_the_crystal_μB": {"Ti": 0.04}}, "structure": {"origin_choice": 2, "cell": {"a": 9.935, "c": 4.981}, "sites": [["Ti", "8g", 0.0338, 0.5695, 0.2393], ["Ti", "8g", 0.1103, 0.2211, 0.0317], ["Ti", "8g", 0.1425, 0.6665, 0.7141], ["P", "8g", 0.0437, 0.2082, 0.5367]], "relaxed_in": "r²SCAN", "starting_structure": "a calculated one from the Materials Project", "slab": {"atoms": 96, "thickness_A": 14.9, "surface_cell": {"a": 9.94, "b": 9.94, "gamma": 90.0}}}, "ground_state": {"method": "r²SCAN", "program": "dft", "energy_above_hull_meV_per_atom": 0, "magnetic_order": "antiferromagnetic"}, "notes_on_the_results": {"notes": ["Another cut of this face gives 2.15 J/m².", "The remaining notes are on the crystal's structure and ground state.", "Only some starts reach its moments, and DFT often gives such a metal moments that the real one lacks, so this one's may not be real."]}, "run_times": {"this_property": ["The learned potential PET-OMat, first guess at the structure, which DFT may not use (32 atoms): 12 s on 4 vCPUs (AMD EPYC).", "The learned potential PET-OMat, screening and relaxations of candidate slabs, 4 runs: from 56 s (at most 96 atoms, 1 face) to 3.1 min (at most 136 atoms, 4 faces) on 16 vCPUs (AMD EPYC), summing to 7.5 min.", "r²SCAN relaxation in a fixed cell (64 atoms, 24 k-points, spin-polarised, cell with vacuum, 5 steps): 11 s on one H100 GPU.", "r²SCAN relaxation in a fixed cell, 3 runs (spin-polarised, cell with vacuum): from 5.2 min (64 atoms, 32 k-points, 5 steps) to 14 min (96 atoms, 16 k-points, 6 steps) on 16 vCPUs (AMD EPYC), summing to 25 min.", "r²SCAN single point, 5 runs (spin-polarised): from 91 s (32 atoms, 440 k-points) to 13 min (96 atoms, 36 k-points, cell with vacuum) on 16 vCPUs (AMD EPYC), summing to 28 min.", "r²SCAN single point, 2 runs (spin-polarised): 9 s (32 atoms, 504 k-points) and 16 s (96 atoms, 36 k-points, cell with vacuum) on one H100 GPU.", "Together these used 16 vCPU-hours and 37 s of an H100.", "These runs were for 4 cuts of its faces together."]}}